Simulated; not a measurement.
{"formula": "ZnSiO3", "space_group": "C2/c", "property": "point defect", "of": {"defect": "O vacancy", "site": ["O", "8f", 0.1231, 0.0865, 0.644]}, "method": {"name": "HSE06 supercell at one k-point, with the atoms held where r²SCAN left them after a search in PBEsol, and corrected for its size", "program": "VASP 6.6.1, with our DFT code for the band gap and the permittivities, and pydefect 0.10.1 for the correction", "known_error": "Seven anion vacancies' levels were 0.5 eV from measured ones on average."}, "notes": ["Only the nearest neighbours are listed, so longer bonds may be left out.", "The remaining notes are on the crystal's structure and ground state.", "The measured crystal that matches it was made under high pressure, and may be only metastable at normal pressure.", "The gap in r²SCAN is typically 20 to 30% too narrow, by our tests."], "caution": "Some of these results are doubtful; see the notes after them.", "structure": {"cell": {"a": 9.8, "b": 9.204, "c": 5.294, "beta": 111.72}, "sites": [["Zn", "4e", 0, 0.109, 0.25], ["Zn", "4e", 0, 0.766, 0.25], ["Si", "8f", 0.1976, 0.4154, 0.2334], ["O", "8f", 0.1207, 0.2606, 0.1253], ["O", "8f", 0.1231, 0.0865, 0.644], ["O", "8f", 0.1448, 0.4735, 0.4737]], "relaxed_in": "r²SCAN", "starting_structure": "a measured one from the Crystallography Open Database"}, "values": {"host_band_gap_eV": 5.54, "stable_charges": [2, 0], "further_charges_may_be_stable": true, "transition_levels": [{"charges": "+2/0", "above_valence_band_eV": 3.21, "below_conduction_band_eV": 2.33}]}, "ground_state": {"method": "r²SCAN", "program": "our DFT code", "energy_above_hull_meV_per_atom": 28, "magnetic_order": "none"}, "notes_on_the_results": {"notes": ["From another starting structure this defect rearranged the whole cell, so a lower form exists, its energies are upper limits, and its levels may be wrong.", "Charges from +2 to 0 were calculated, in a supercell of 80 atoms whose images lie 9.8 Å apart. There, at one mean-value k-point, away from Γ, VASP relaxed ten defect structures with PBEsol, and then, with r²SCAN, the best at each charge that the defect held. A relaxation stops, often at its first step in the second functional, once it is predicted to gain under 4 meV more in the first or 8 meV in the second, and that gain is counted. One that runs out of steps may have up to 50 meV left. The size correction (after Kumagai and Oba) uses a static permittivity of 6.1 to 9.9 by axis. Of two sites it is on the one that is lowest at a charge of +2, by 0.07 eV in PBEsol. Its other charges were started only there, and on another site its levels may differ.", "VASP then ran HSE06 on three of the defect's structures and on the perfect cell, with the atoms held. Those are the states that were stable in r²SCAN or might become so, and the hybrid hasn't tested any other charge. The valence-band top is the perfect cell's highest level, moved by r²SCAN's step from its k-point to the true top, and the gap of 5.5 eV is HSE06's by our DFT code.", "As the Fermi level rises through the gap, the defect's charge goes from +2 to 0. (+2/0) lies 3.21 eV above the valence-band top and 2.33 eV below the conduction-band bottom. It takes more than one electron at once (negative U), and there the charge +1 lies 0.75 eV higher. No negative state was found to be stable in the gap.", "Counting from the valence-band top, the study from r²SCAN's energies, in the same gap, has (+2/0) at 3.14 eV.", "At a charge of +2, one Si atom nearby moves 1.1 Å away from the site, and then has 4 O at 1.58 to 1.80 Å. At a charge of 0, its nearest Si (at first 1.63 Å away) moves about 0.15 Å inwards.", "It didn't settle on every site, so a lower one may have been missed. No run was made at a negative charge, since the search stops where PBEsol shows no level of the defect's own for more electrons, so such a state isn't ruled out.", "HSE06 often makes so wide a gap too narrow, by a few tenths of an eV or, in the widest, by over 2 eV, so levels may lie further from one edge or both than is given, and one just inside the true gap may be missed."]}, "run_times": {"this_property": ["Our DFT code, r²SCAN single point (20 atoms, 45 k-points): 14 s on 4 vCPUs (Intel Xeon Platinum 8259CL).", "Our DFT code, HSE06 single point with band energies (20 atoms, 24 k-points, bands at 1 k-point): 40 s on 16 vCPUs (AMD EPYC).", "Our DFT code, r²SCAN single point with band energies (20 atoms, 90 k-points, bands at 4 k-points): 15 s on 4 vCPUs (AMD EPYC).", "Our DFT code, r²SCAN DFPT Γ-point phonons, permittivity and Born charges with their ground state (20 atoms, 45 k-points, further k-points of its own for the field's response): 4 s on one H100 GPU.", "pydefect, finite-size charge corrections, 10 runs: 2 to 3 s each on 4 vCPUs, summing to 24 s.", "Its runs, timed or not, include those on the perfect crystal, and the semilocal search for the defect's structures."]}}